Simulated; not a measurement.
{"formula": "Fr2NaYbI6", "space_group": "Fm-3m", "property": "electric field gradients and quadrupole couplings", "method": {"name": "r²SCAN+rVV10", "program": "dft", "known_error": "In our tests on 74 crystals, none a known magnet or with a U, 83 quadrupole couplings lay typically 10% from the measured ones, but small ones can be far off, and in four salts with nearly degenerate d orbitals Fe's Mössbauer splittings were mostly 1.6 to 3 times too large."}, "notes": ["The gradients are for atoms at rest. Vzz is the tensor's principal value of largest size. A coupling is the size of eQVzz/h, for the isotope's tabulated quadrupole moment Q (Stone, IAEA, INDC(NDS)-0833, 2021).", "Spin–orbit coupling is left out, which can move the gradients at and beside Yb and I. In our tests it moved some heavy elements' by next to nothing, and Bi's in Bi₂Se₃ by over half.", "We haven't compared a gradient at Fr with measurement, so the known error doesn't cover it.", "The gradients are those of the magnetic state, whose order, uneven filling of the orbitals or slight distortion can give a site a gradient or an asymmetry that the structure's symmetry forbids. Where it makes a site's atoms differ, the largest is given. An NQR line leaves out the hyperfine field of that order, which would split it.", "The remaining notes are on the crystal's structure and ground state.", "Nearly all the compounds of Fr from which the hull is built are copies of like elements' compounds, so a missing competing phase is likelier than usual.", "r²SCAN binds trivalent Yb too weakly, by about 0.6 eV for each Yb atom beyond its usual error, and divalent YbCl₂ by 0.4, in our tests against measurement. It also puts Yb's filled 4f levels too high, which narrows the gap of a compound of divalent Yb or closes it.", "r²SCAN+rVV10 can give a metal moments that are too large, or that the real one lacks, and can choose the wrong order."], "caution": "Some of these results are doubtful; see the notes after them.", "values": {"sites": {"Fr": {"Vzz_1e21_V_per_m2": -0.3, "asymmetry": 0.0}, "Na": {"Vzz_1e21_V_per_m2": 0.02}, "Yb": {"Vzz_1e21_V_per_m2": null}, "I": {"Vzz_1e21_V_per_m2": 14.7, "asymmetry": 0.24, "Vzz_axis": "at 12° to its shortest bond (to Yb)", "isotope": "127I", "quadrupole_coupling_size_MHz": 245, "highest_NQR_line_MHz": 72.7}}}, "structure": {"cell": {"a": 12.088}, "sites": [["Fr", "8c", 0.25, 0.25, 0.25], ["Na", "4a", 0, 0, 0], ["Yb", "4b", 0.5, 0.5, 0.5], ["I", "24e", 0.2535, 0, 0]], "relaxed_in": "r²SCAN+rVV10", "starting_structure": "a guess, made by putting other elements into another crystal's structure, with its cell estimated from like compounds, by learned potentials and a fit to DFT's volumes"}, "ground_state": {"method": "r²SCAN+rVV10", "program": "dft", "energy_above_hull_meV_per_atom": 5, "magnetic_order": "antiferromagnetic", "kind_of_order_is_decided_in_this_method": false}, "notes_on_the_results": {"notes": ["In 10²¹ V/m², Vzz comes out as −1.28 (asymmetry 0.00) at Yb. That isn't given as a value, since the f shell may be partly filled, and this calculation can't be relied on for which of its orbitals are filled.", "By Löwdin's projections, I's p orbital along the axis of Vzz holds 1.76 electrons, and the two across it 1.86 each on average. These counts move charge from anions to cations, so they compare only between sites with like neighbours, and to about 0.03 electron. In our tests an imbalance of under 0.2 electron followed the gradient poorly.", "At Fr and Na, a coarser mesh of k-points may change the gradient by up to a quarter, or by 0.04 × 10²¹ V/m² where it is small.", "At Na the asymmetry comes out as 0.00, and 23Na's coupling and highest NQR line as 0.038 and 0.019 MHz. Only Vzz is given as a value, and it shows only that the gradient is near zero, since in a metal so small a one may be mostly the k-mesh's noise.", "The remaining notes are on the crystal's structure and ground state.", "The magnetic order is undecided, since the lowest states are too close to rank with confidence. The spins lie 8.5 Å or more apart and hardly couple, so they would be paramagnetic at all but the lowest temperatures.", "A distortion to a lower symmetry strains the crystal by up to 1.2%, which is averaged out in the structure that is given.", "With an open 4f shell on Yb, the crystal may really have a gap: in our tests r²SCAN left none in NaYbS₂, to which HSE06 gave 2.2 eV."]}, "run_times": {"this_property": ["r²SCAN+rVV10 single point with electric field gradients, 2 runs (20 atoms, spin-polarised): 4.2 min (108 k-points) and 11 min (256 k-points) on 16 vCPUs (Intel Xeon).", "r²SCAN+rVV10 single point (20 atoms, 108 k-points, spin-polarised): 4.4 min on 16 vCPUs (Intel Xeon).", "Together these used 5.3 vCPU-hours."]}}